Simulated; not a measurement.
{"formula": "NaAgBr4", "space_group": "P2_1/c", "property": "band gap", "method": {"name": "HSE06, without phonons or spin–orbit coupling, but for the values that name the coupling", "program": "dft", "known_error": "In our tests on 80 compounds of Cu or Ag, HSE06 missed the measured gap by 0.35 eV on average, and was usually too narrow."}, "notes": ["HSE06's band edges were sought on its k-mesh, at points where the ground state's bands lie at or near their edges, and where its own levels pointed to a narrower gap. So a place that symmetry doesn't fix is usually taken from those bands, and is only rough.", "Coordinates of k are in the reciprocal axes of the conventional cell."], "structure": {"cell": {"a": 6.949, "b": 4.197, "c": 13.723, "beta": 122.75}, "sites": [["Na", "2a", 0, 0, 0], ["Ag", "2d", 0.5, 0, 0.5], ["Br", "4e", 0.0768, -0.0047, 0.378], ["Br", "4e", 0.4948, 0.6461, 0.6447]], "relaxed_in": "r²SCAN+rVV10", "starting_structure": "a calculated one from the Alexandria database"}, "values": {"band_gap_eV": 1.09, "gap_type": "indirect", "valence_top_at": "Γ", "conduction_bottom_at": "zone-boundary point k = (0.5, 0, −1)", "least_direct_gap_eV": 1.16, "least_direct_gap_at": "near k = (0.5, 0.07, −1)", "band_gap_with_spin_orbit_eV": 1.05}, "ground_state": {"method": "r²SCAN+rVV10", "program": "dft", "energy_above_hull_meV_per_atom": 42, "band_gap_eV": 0.55, "magnetic_order": "none"}, "notes_on_the_results": {"notes": ["The gap with spin–orbit coupling is HSE06's, less the 0.04 eV that the coupling takes from the gap in r²SCAN on this structure."]}, "run_times": {"this_property": ["HSE06 single point with band energies (12 atoms, 48 k-points, bands at 2 k-points): 28 s on 16 vCPUs (Intel Xeon).", "r²SCAN single point, 2 runs (12 atoms): 7 s (30 k-points) and 27 s (126 k-points) on 4 vCPUs (Intel Xeon).", "r²SCAN single point with band energies (12 atoms, 72 k-points, bands at 129 k-points): 12 s on 16 vCPUs (Intel Xeon).", "r²SCAN single point with band energies (12 atoms, 72 k-points, bands at 22 k-points): 20 s on 4 vCPUs (Intel Xeon).", "r²SCAN+SOC single point with band energies (12 atoms, 48 k-points, with a search for the band edges over many further k-points): 21 s on 16 vCPUs (Intel Xeon).", "Together these used 20 vCPU-minutes.", "Of these, the runs added for a study of the band edges with spin–orbit coupling (methods run: r²SCAN, r²SCAN+SOC) used 12 vCPU-minutes.", "A calculation may also rest on runs that weren't added for it."]}}